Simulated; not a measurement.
{"material": "amorphous SiO₂/largely crystalline HfO₂ with an oxide layer of 75% Sc and 25% Ba", "family": "dipole layers between amorphous silica and largely crystalline hafnia", "design": {"dopant": "Ba", "codopant": "Sc", "share": 75}, "added_cations_1e14_per_cm2": {"Ba": 1.81, "Sc": 5.44}, "method": "Learned potentials made this structure. NEP89 quenched the two films, and PET-MAD relaxed them, and then, with every mass set to 25 u, melted the middle of the stack at 5000 K, held it at 3200 K for 4.5 ps, cooled it to 1400 K in 9 ps and then to 100 K, and relaxed it. r²SCAN at 500 eV (PAW, Γ point, dipole correction) then relaxed it for up to 12 steps, towards 0.12 eV/Å. Atoms tagged 0 stayed where the potentials put them, and those tagged 2 moved as one body. The undoped stacks' and crystalline oxides' values were calculated beforehand in the DFT code, with the same PAW files. A threshold shift is the vacuum step of a blank, which is the same stack with a layer of HfO₂, less this stack's.", "check_against_measurements": "This method missed its check: for six elements, differences between mean shifts were 0.32 V off, where 0.25 was allowed and predicting no change gives 0.44. That supports a large change's direction, and not its size. The other quantities are unchecked. No measured shift was compared for Ba. Measured with Sc alone, in other stacks: −0.05 V for a whole film of its oxide, with fixed charge taken out (Adachi et al., ECS Transactions 11(4), 157, 2007).", "limits": "There is no silicon channel, gate metal or fixed charge, and the layer was put at the interface by hand. The potentials have no explicit long-range electrostatics. PET-MAD's energies favour large dipoles more than r²SCAN's do, so it probably exaggerates differences between layers. The slab's free faces can set its gap. The melt's height is fixed by an assumed volume for each oxide, which the added thickness mostly repeats.", "note": "This is one small glass. Its step scatters from glass to glass by 0.6 to 1.2 V, depending on the layer, so only the mean of many is a prediction. A state's shares are as the DFT code divides it among the atoms, and another division would give other shares.", "zero_of_the_shifts": "The blank only adds HfO₂ to HfO₂, which should shift nothing, yet its vacuum step lies 0.26 ± 0.05 V from that of the stack with no layer, for an unknown cause. So the zero of these shifts is unsure by about that much, and those from the blank were mostly more negative than the measured ones.", "threshold_shift_of_all_cells_V": {"mean": -0.555, "standard_error": 0.081, "cells": 128, "mean_from_the_stack_with_no_layer": -0.291}, "r2SCAN": {"vacuum_step_hafnia_less_silica_eV": -1.449, "slab_gap_eV": 4.072, "highest_filled_state_shares": {"O": 0.95, "Si": 0.05, "Hf": 0.0, "Sc": 0.0, "Ba": 0.0}, "lowest_empty_state_shares": {"O": 0.29, "Si": 0.0, "Hf": 0.09, "Sc": 0.61, "Ba": 0.01}, "threshold_shift_V": 0.451, "largest_force_left_eV_per_angstrom": 0.114, "dopants": {"Ba": {"effective_coordination_number": 4.36, "oxygen_bond_angstrom": 2.686, "share_of_its_oxygens_on_Si": 0.0, "share_of_its_oxygens_on_Hf": 0.88}, "Sc": {"effective_coordination_number": 4.42, "oxygen_bond_angstrom": 2.06, "share_of_its_oxygens_on_Si": 0.26, "share_of_its_oxygens_on_Hf": 0.58}}, "Si_O_Si_bridges": 47, "oxygens_on_one_Si": 3, "O_O_bonds": 0}, "structure_from_the_learned_potentials": {"cell_angstrom": [10.5, 10.5, 29.0], "elements": "O O Si Si Si Si O Si O O O Si O O O O O O O O Si Si Si Si O O O O O O O Si O O O O O O Si O Si O O O Si Si Si Si O O Si Si Si O O O Si O O O O O O Si Si Si O O O O O O Hf O O O Hf O Hf O O Hf Hf O Hf O O O O Hf O Hf Hf O O O O O O O O O O O O O O O O Hf O O Hf Hf O Hf O O O O Hf Hf Hf O Hf Hf Hf Hf O O O O O O Hf O O O O Hf Hf O O Hf Sc Sc O O O Sc Sc Ba O Sc O O O O Sc Ba O O O", "tags": "0100001111100111010100100100001000100110110110111110111110110001001100001121112222212221222111221122212121111112122221121212122112112221121121211111111111111111111", "positions_angstrom": [[1.488, 1.186, 6.912], [3.333, 1.45, 9.729], [5.208, 3.607, 6.256], [2.001, 6.512, 8.477], [0.108, 1.765, 7.607], [2.524, 10.424, 6.686], [9.043, 2.715, 10.893], [6.288, 0.458, 13.605], [2.851, 3.349, 11.407], [3.067, 0.701, 12.15], [6.418, 1.914, 12.887], [10.142, 4.735, 7.907], [2.964, 9.984, 8.205], [9.579, 8.061, 10.074], [4.574, 9.794, 10.402], [6.121, 7.549, 12.601], [0.076, 7.246, 5.113], [8.801, 7.718, 12.567], [6.92, 10.474, 6.125], [5.023, 10.074, 13.072], [5.449, 0.636, 6.459], [6.545, 5.991, 6.398], [3.86, 4.598, 11.389], [3.738, 6.014, 6.121], [5.057, 3.62, 7.873], [6.79, 4.114, 9.942], [7.717, 6.801, 5.642], [5.443, 2.107, 5.78], [2.614, 6.814, 5.289], [1.752, 9.341, 5.755], [2.308, 7.18, 9.903], [5.653, 4.68, 8.936], [9.348, 0.839, 7.098], [1.266, 7.563, 7.481], [7.317, 9.107, 10.847], [9.539, 5.99, 7.086], [3.376, 6.123, 7.706], [3.028, 8.523, 12.106], [8.383, 4.223, 10.54], [9.103, 8.836, 6.228], [3.926, 9.859, 11.905], [0.383, 1.793, 9.152], [10.342, 3.314, 7.126], [6.25, 0.558, 15.19], [6.517, 3.554, 12.933], [9.23, 7.217, 6.042], [2.497, 1.792, 11.097], [7.38, 8.49, 12.339], [4.413, 5.04, 9.95], [9.053, 4.343, 9.003], [10.085, 1.589, 10.528], [4.172, 0.146, 9.084], [2.3, 7.2, 11.51], [7.716, 4.221, 12.173], [9.3, 5.582, 11.04], [0.757, 7.121, 12.008], [9.729, 7.061, 11.376], [7.96, 9.428, 8.322], [0.905, 1.621, 11.49], [9.35, 0.15, 10.382], [6.523, 4.466, 5.83], [3.907, 4.44, 5.693], [3.986, 0.092, 5.939], [8.569, 9.335, 9.836], [1.427, 7.761, 5.864], [8.323, 10.082, 6.896], [5.064, 4.293, 12.465], [3.15, 5.912, 12.068], [5.176, 6.732, 5.931], [1.083, 5.178, 8.517], [6.45, 5.825, 8.049], [5.37, 0.556, 8.078], [7.538, 1.756, 19.744], [3.895, 5.859, 18.226], [7.498, 4.228, 22.065], [2.432, 10.062, 16.363], [5.78, 9.58, 18.591], [9.228, 5.63, 20.169], [7.499, 8.009, 23.444], [0.504, 6.763, 21.862], [3.999, 4.234, 22.074], [5.749, 5.345, 22.348], [3.997, 8.012, 23.45], [9.264, 0.377, 20.166], [5.749, 0.101, 22.356], [0.499, 4.233, 22.074], [9.248, 1.463, 23.837], [5.597, 4.912, 16.699], [2.248, 1.468, 23.844], [3.998, 2.764, 23.468], [5.749, 1.465, 23.834], [0.485, 7.08, 19.765], [7.526, 7.042, 19.731], [2.265, 2.885, 19.94], [2.249, 9.16, 23.881], [2.249, 3.913, 23.887], [5.735, 2.836, 20.019], [0.441, 0.455, 18.163], [9.245, 3.909, 23.886], [0.502, 9.487, 22.064], [3.991, 1.515, 21.881], [5.755, 5.624, 20.212], [2.247, 6.718, 23.828], [4.231, 0.531, 18.112], [7.497, 1.511, 21.879], [4.028, 3.277, 18.11], [9.077, 9.504, 16.292], [5.743, 8.116, 19.993], [7.512, 5.722, 18.19], [5.798, 4.355, 18.654], [9.246, 8.176, 19.847], [3.987, 6.763, 21.864], [9.226, 9.619, 18.306], [0.501, 8.01, 23.449], [5.751, 9.156, 23.876], [2.249, 0.106, 22.362], [7.499, 9.483, 22.058], [2.178, 8.192, 20.0], [7.432, 8.379, 18.089], [3.997, 9.488, 22.064], [2.172, 9.619, 18.354], [0.499, 2.764, 23.469], [4.003, 1.768, 19.74], [9.25, 6.713, 23.816], [0.47, 1.75, 19.748], [9.249, 5.344, 22.348], [2.248, 5.35, 22.353], [3.889, 7.085, 19.825], [5.702, 0.346, 20.237], [5.752, 3.91, 23.887], [7.456, 0.376, 18.271], [2.298, 0.366, 20.073], [5.747, 6.716, 23.815], [0.5, 1.515, 21.881], [7.499, 2.762, 23.465], [2.254, 5.628, 20.221], [0.491, 3.137, 18.162], [9.248, 9.154, 23.874], [0.534, 5.705, 18.292], [9.288, 4.375, 18.462], [9.25, 0.1, 22.357], [0.557, 8.375, 18.043], [7.497, 6.757, 21.86], [2.199, 4.382, 18.522], [3.954, 3.914, 15.972], [7.3, 9.107, 15.676], [3.991, 6.314, 15.065], [6.742, 7.0, 15.338], [7.471, 9.776, 13.42], [4.239, 0.352, 16.068], [5.491, 6.161, 13.79], [0.992, 1.764, 15.877], [7.491, 3.229, 18.207], [7.457, 5.208, 16.014], [3.596, 2.096, 15.38], [2.144, 4.404, 16.423], [5.454, 9.082, 16.501], [3.921, 8.404, 18.22], [4.859, 7.034, 16.661], [0.723, 6.587, 15.896], [9.312, 4.764, 16.375], [6.492, 4.267, 14.405], [9.261, 2.897, 19.961]]}, "structure_after_r2SCAN": {"cell_angstrom": [10.5, 10.5, 29.0], "elements": "O O Si Si Si Si O Si O O O Si O O O O O O O O Si Si Si Si O O O O O O O Si O O O O O O Si O Si O O O Si Si Si Si O O Si Si Si O O O Si O O O O O O Si Si Si O O O O O O Hf O O O Hf O Hf O O Hf Hf O Hf O O O O Hf O Hf Hf O O O O O O O O O O O O O O O O Hf O O Hf Hf O Hf O O O O Hf Hf Hf O Hf Hf Hf Hf O O O O O O Hf O O O O Hf Hf O O Hf Sc Sc O O O Sc Sc Ba O Sc O O O O Sc Ba O O O", "tags": "0100001111100111010100100100001000100110110110111110111110110001001100001121112222212221222111221122212121111112122221121212122112112221121121211111111111111111111", "positions_angstrom": [[1.488, 1.186, 6.912], [3.353, 1.447, 9.739], [5.208, 3.607, 6.256], [2.001, 6.512, 8.477], [0.108, 1.765, 7.607], [2.524, 10.424, 6.686], [9.024, 2.607, 10.824], [6.234, 0.322, 13.695], [2.851, 3.32, 11.432], [3.091, 0.668, 12.151], [6.365, 1.814, 13.047], [10.142, 4.735, 7.907], [2.964, 9.984, 8.205], [9.511, 7.937, 10.044], [4.56, 9.763, 10.387], [6.175, 7.437, 12.72], [0.076, 7.246, 5.113], [8.826, 7.68, 12.572], [6.92, 10.474, 6.125], [5.02, 9.951, 13.054], [5.449, 0.636, 6.459], [6.545, 5.991, 6.398], [3.874, 4.562, 11.413], [3.738, 6.014, 6.121], [5.057, 3.62, 7.873], [6.798, 4.086, 9.913], [7.717, 6.801, 5.642], [5.443, 2.107, 5.78], [2.614, 6.814, 5.289], [1.752, 9.341, 5.755], [2.336, 7.168, 9.896], [5.653, 4.68, 8.936], [9.348, 0.839, 7.098], [1.266, 7.563, 7.481], [7.313, 9.049, 10.888], [9.539, 5.99, 7.086], [3.376, 6.123, 7.706], [2.998, 8.489, 12.105], [8.37, 4.139, 10.547], [9.103, 8.836, 6.228], [3.918, 9.809, 11.889], [0.394, 1.74, 9.143], [10.342, 3.314, 7.126], [6.119, 0.324, 15.285], [6.495, 3.454, 12.982], [9.23, 7.217, 6.042], [2.513, 1.764, 11.107], [7.386, 8.424, 12.387], [4.432, 5.017, 9.979], [9.083, 4.354, 9.034], [10.096, 1.497, 10.507], [4.172, 0.146, 9.084], [2.296, 7.157, 11.499], [7.688, 4.031, 12.159], [9.251, 5.488, 11.136], [0.748, 7.047, 11.955], [9.706, 6.98, 11.373], [7.96, 9.428, 8.322], [0.92, 1.563, 11.463], [9.402, 0.035, 10.386], [6.523, 4.466, 5.83], [3.907, 4.44, 5.693], [3.986, 0.092, 5.939], [8.551, 9.258, 9.844], [1.427, 7.761, 5.864], [8.323, 10.082, 6.896], [5.056, 4.221, 12.507], [3.15, 5.878, 12.072], [5.176, 6.732, 5.931], [1.083, 5.178, 8.517], [6.45, 5.825, 8.049], [5.37, 0.556, 8.078], [7.413, 1.477, 19.89], [3.804, 5.584, 18.344], [7.375, 3.938, 22.212], [2.318, 9.783, 16.529], [5.656, 9.308, 18.749], [9.097, 5.344, 20.317], [7.376, 7.719, 23.591], [0.38, 6.473, 22.009], [3.875, 3.944, 22.221], [5.626, 5.055, 22.495], [3.874, 7.722, 23.596], [9.136, 0.087, 20.31], [5.626, -0.189, 22.503], [0.375, 3.943, 22.221], [9.125, 1.174, 23.984], [5.502, 4.588, 16.796], [2.124, 1.178, 23.991], [3.875, 2.474, 23.615], [5.626, 1.176, 23.981], [0.357, 6.799, 19.918], [7.392, 6.757, 19.879], [2.142, 2.603, 20.097], [2.126, 8.871, 24.028], [2.125, 3.623, 24.034], [5.612, 2.562, 20.157], [0.321, 0.168, 18.324], [9.122, 3.619, 24.033], [0.378, 9.197, 22.211], [3.868, 1.225, 22.028], [5.63, 5.333, 20.348], [2.124, 6.428, 23.974], [4.118, 0.268, 18.26], [7.374, 1.221, 22.026], [3.893, 3.004, 18.259], [8.948, 9.264, 16.449], [5.616, 7.834, 20.146], [7.379, 5.445, 18.325], [5.678, 4.069, 18.78], [9.117, 7.888, 20.0], [3.863, 6.473, 22.01], [9.102, 9.335, 18.475], [0.377, 7.721, 23.596], [5.627, 8.866, 24.023], [2.125, -0.184, 22.509], [7.375, 9.193, 22.205], [2.054, 7.904, 20.146], [7.299, 8.098, 18.242], [3.874, 9.198, 22.211], [2.045, 9.333, 18.514], [0.375, 2.474, 23.616], [3.882, 1.495, 19.89], [9.126, 6.424, 23.963], [0.352, 1.467, 19.904], [9.125, 5.054, 22.495], [2.125, 5.061, 22.5], [3.772, 6.797, 19.967], [5.582, 0.067, 20.386], [5.628, 3.62, 24.034], [7.33, 0.102, 18.41], [2.181, 0.081, 20.224], [5.624, 6.426, 23.962], [0.377, 1.226, 22.028], [7.375, 2.472, 23.612], [2.151, 5.342, 20.363], [0.375, 2.855, 18.32], [9.124, 8.864, 24.021], [0.414, 5.422, 18.454], [9.169, 4.091, 18.621], [9.127, -0.19, 22.504], [0.429, 8.086, 18.193], [7.374, 6.467, 22.007], [2.073, 4.099, 18.679], [3.809, 3.647, 16.129], [7.172, 8.904, 15.814], [3.937, 6.109, 15.18], [6.641, 6.797, 15.51], [7.461, 9.693, 13.486], [4.111, 0.085, 16.218], [5.472, 6.046, 13.908], [0.822, 1.474, 16.044], [7.379, 2.946, 18.359], [7.36, 4.977, 16.165], [3.445, 1.833, 15.556], [2.007, 4.161, 16.579], [5.334, 8.848, 16.647], [3.802, 8.133, 18.377], [4.769, 6.783, 16.8], [0.624, 6.308, 16.059], [9.204, 4.497, 16.548], [6.524, 4.203, 14.432], [9.144, 2.61, 20.116]]}, "run_times": ["melt and quench of 2 cells with the learned potential PET-MAD, 64 runs (163 atoms): 2,089 to 5,390 s each on 4 vCPUs (AMD EPYC, Intel Xeon).", "r²SCAN relaxation, 128 runs (163 atoms): 116 to 1,160 s each on 16 vCPUs (AMD EPYC, Intel Xeon).", "HSE06 single point, 4 runs (163 atoms): 442 to 1,558 s each on 16 vCPUs (AMD EPYC, Intel Xeon)."]}